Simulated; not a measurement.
{"formula": "Ba2TiTe4", "space_group": "P2_1/m", "property": "relaxed structure and formation energy", "method": {"name": "r²SCAN+rVV10", "program": "dft", "known_error": "On compounds with a large volume per atom in our tests, it missed measured formation enthalpies by 0.06 eV per atom and volumes by 1.7% on average. Its competing phases and elements may have used any of our builds. Put on one zero, their energies agreed within 0.13 meV per atom in nine of ten, but about one magnetic run in fifty ended in another state."}, "notes": ["A learned potential took the relaxation's first steps, and DFT finished it. No distortion of lower symmetry was looked for, except any that an order of spins or orbitals brings, so the crystal may be unstable against one.", "The values with spin–orbit coupling rest on a further run, with no atom moved. All the others leave it out.", "The hull is built from a list of measured and predicted phases of these elements, in the same method. Most of those were relaxed by a learned potential and then loosely by DFT, which in a few left the potential's cell as it was.", "In our tests the cohesive energies of 22 transition metals missed by 0.4 eV per atom on average, and a compound carries its elements' errors in proportion.", "A label such as Ba1 counts that element's sites, in the structure's order.", "The formation energy is relative to bcc Ba, ω-Ti (lower in r²SCAN+rVV10 than its usual form) and trigonal Te.", "The gap in r²SCAN+rVV10 is typically 20 to 30% too narrow, by our tests."], "structure": {"cell": {"a": 7.553, "b": 7.524, "c": 9.801, "beta": 108.8}, "sites": [["Ba", "2e", 0.2127, 0.25, 0.0433], ["Ba", "2e", 0.2809, 0.25, 0.5777], ["Ti", "2e", 0.7862, 0.25, 0.205], ["Te", "2e", 0.5793, 0.25, 0.3711], ["Te", "2e", 0.6183, 0.25, 0.9287], ["Te", "4f", 0.0209, 0.5102, 0.2729]], "relaxed_in": "r²SCAN+rVV10", "before_relaxation": {"source": "a calculated one from the Alexandria database", "space_group": "P2_1/m", "cell": {"a": 7.691, "b": 7.615, "c": 9.858, "beta": 108.56}, "sites": [["Ba", "2e", 0.216, 0.25, 0.0452], ["Ba", "2e", 0.2772, 0.25, 0.5755], ["Ti", "2e", 0.7843, 0.25, 0.2037], ["Te", "2e", 0.5803, 0.25, 0.3711], ["Te", "2e", 0.6154, 0.25, 0.929], ["Te", "4f", 0.0163, 0.5099, 0.2702]]}}, "values": {"formation_energy_eV_per_atom": -1.528, "energy_above_hull_meV_per_atom": 36, "cohesive_energy_eV_per_atom": 4.3, "band_gap_eV": 1.43, "gap_is_direct": false, "least_direct_gap_eV": 1.44, "density_g_per_cm3": 5.25, "volume_Å3_per_atom": 37.66, "magnetic_order": "none", "formation_energy_with_spin_orbit_eV_per_atom": -1.521, "band_gap_with_spin_orbit_eV": 1.37, "least_direct_gap_with_spin_orbit_eV": 1.4, "dimensions_of_bonding": 3, "is_polar": false, "nearest_neighbours_Å": {"Ti–Te": 2.58, "Ba–Te": 3.48}, "neighbours": {"Ba1": "9 Te at 3.50 to 4.26 Å and 2 Ti at 4.02 and 4.11 Å", "Ba2": "8 Te at 3.48 to 3.90 Å", "Ti": "4 Te (2 at 2.58, 1 at 2.59 and 1 at 2.60 Å) [TiTe₄ tetrahedron, angles 99 to 118°]", "Te1": "1 Ti at 2.60 Å and 4 Ba (1 at 3.48, 1 at 3.50 and 2 at 3.90 Å)", "Te2": "1 Ti at 2.59 Å and 5 Ba at 3.56 to 4.26 Å", "Te3": "1 Ti at 2.58 Å and 4 Ba at 3.53 to 3.62 Å"}, "lowest_mixture_of_other_formulas": [{"formula": "BaTe", "space_group": "Fm-3m", "share_of_atoms": 0.571, "formation_energy_eV_per_atom": -2.114, "structure_is_from": "the Materials Project"}, {"formula": "TiTe2", "space_group": "P-3m1", "share_of_atoms": 0.429, "formation_energy_eV_per_atom": -0.83, "structure_is_from": "the Materials Project"}], "energy_above_that_mixture_meV_per_atom": 36}, "notes_on_the_results": {"notes": ["Through its 9 Te, Ba1 shares faces with 4 Ba and 1 Ti, edges with 4 Ba and 3 Ti, and corners with 9 Ba. Through its 8 Te, Ba2 shares faces with 2 Ba, edges with 6 Ba and 3 Ti, and corners with 7 Ba and 2 Ti. Through its 4 Te, Ti shares a face with 1 Ba, edges with 6 Ba, and corners with 2 Ba.", "Another structure of this formula, one built by analogy with a form of Ba₂TiS₄, in space group Pnma, lies 29 meV per atom above the crystal.", "No moments survive from a start with parallel spins.", "The band gap is indirect, from a point near k = (0.43, 0, 0.22) to a point near k = (0.27, 0, 0.09). At their nearest, the two edges' k-points lie 0.18 Å⁻¹ apart. The least direct gap lies at a point near k = (0.36, 0, 0.11). Here k is in the reciprocal axes of the conventional cell."]}, "run_times": {"relaxation_and_ground_state": ["The learned potential PET-MAD, first guess at the structure, which DFT may not use (14 atoms): 12 s on 4 vCPUs (Intel Xeon).", "r²SCAN+rVV10 single point (14 atoms, 3×3×3 k-mesh, spin-polarised): 12 s on 16 vCPUs (Intel Xeon).", "r²SCAN+rVV10 single point (14 atoms, 18 k-points): 16 s on 4 vCPUs (AMD EPYC).", "r²SCAN+rVV10 relaxation, 2 runs (14 atoms): 15 s (72 k-points, 2 steps) and 17 s (3×3×3 k-mesh, 8 steps) on 16 vCPUs (AMD EPYC).", "r²SCAN+rVV10 single point with band energies, 3 runs (14 atoms, 3×3×3 k-mesh): from 13 s (bands at 28 k-points) to 20 s (bands at 56 k-points) on 16 vCPUs (AMD EPYC), summing to 47 s.", "r²SCAN+rVV10+SOC single point with band energies (14 atoms, 18 k-points, bands at 14 k-points): 21 s on 16 vCPUs (AMD EPYC).", "Together these used 32 vCPU-minutes."]}}